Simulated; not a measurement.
{"formula": "Am4Pd3Au", "space_group": "Pmm2", "property": "electric field gradients and quadrupole couplings", "method": {"name": "r²SCAN", "program": "our DFT code", "known_error": "These runs use our DFT code's usual PAW data, as the ground state did."}, "notes": ["The gradients are for atoms at rest. Vzz is the tensor's principal value of largest size. A coupling is the size of eQVzz/h, for the isotope's tabulated quadrupole moment Q (Stone, IAEA, INDC(NDS)-0833, 2021). A site's number counts its element's sites in the structure's order.", "Spin–orbit coupling is left out, which can move the gradients at and beside Am and Au. In our tests it moved some heavy elements' by next to nothing, and Bi's in Bi₂Se₃ by over half.", "The gradients are those of the magnetic state, whose order, uneven filling of the orbitals or slight distortion can give a site a gradient or an asymmetry that the structure's symmetry forbids. Where it makes a site's atoms differ, the largest is given. An NQR line leaves out the hyperfine field of that order, which would split it.", "The remaining notes are on the crystal's structure and ground state.", "One compound that might be among its lowest competing phases, Am₁₀Pd₂₁ (structure by analogy, space group C2/m, with 62 atoms in its primitive cell), went uncalculated, so the energy above the hull may be too low.", "Nearly all the compounds of Am from which the hull is built are copies of like elements' compounds, so a missing competing phase is likelier than usual.", "A partly filled 5f shell has several states in r²SCAN, and a calculation can end in one that is up to 0.1 eV per atom above the lowest, with another gap and another ranking of the magnetic orders. In our tests, r²SCAN's volumes for metals with moments on americium ran from 4 to 15% too large. In our tests against measurement, r²SCAN bound trivalent americium too weakly, by about 0.8 eV for each Am atom, and tetravalent by 0.4. So it can make americium divalent where it really isn't.", "The ground state's moments on americium are the spins alone, without the orbital moments that spin–orbit coupling brings. In trivalent americium, the usual kind, the orbital moment cancels the spin, so americium may really have no moment.", "DFT can miss strong correlation in the 5f bands of americium, so the real states at the Fermi level may be quite different.", "r²SCAN can give a metal moments that are too large, or that the real one lacks, and can choose the wrong order."], "caution": "Some of these results are doubtful; see the notes after them.", "values": {"sites": {"Am1": {"Vzz_1e21_V_per_m2": null}, "Am2": {"Vzz_1e21_V_per_m2": null}, "Am3": {"Vzz_1e21_V_per_m2": null}, "Am4": {"Vzz_1e21_V_per_m2": null}, "Pd1": {"Vzz_1e21_V_per_m2": 5.55, "asymmetry": 0.18, "isotope": "105Pd", "quadrupole_coupling_size_MHz": 88.6, "highest_NQR_line_MHz": 26.4}, "Pd2": {"Vzz_1e21_V_per_m2": 5.62, "asymmetry": 0.25, "isotope": "105Pd", "quadrupole_coupling_size_MHz": 89.7, "highest_NQR_line_MHz": 26.6}, "Pd3": {"Vzz_1e21_V_per_m2": 4.15, "asymmetry": 0.22, "isotope": "105Pd", "quadrupole_coupling_size_MHz": 66.2, "highest_NQR_line_MHz": 19.7}, "Au": {"Vzz_1e21_V_per_m2": 18.5, "asymmetry": 0.08, "Vzz_axis": "along a", "isotope": "197Au", "quadrupole_coupling_size_MHz": 245, "highest_NQR_line_MHz": 123}}}, "structure": {"cell": {"a": 4.04, "b": 4.398, "c": 11.067}, "sites": [["Am", "1a", 0, 0, 0], ["Am", "1b", 0, 0.5, 0.2912], ["Am", "1c", 0.5, 0, 0.5051], ["Am", "1d", 0.5, 0.5, 0.781], ["Pd", "1a", 0, 0, 0.7252], ["Pd", "1b", 0, 0.5, 0.5645], ["Pd", "1c", 0.5, 0, 0.2285], ["Au", "1d", 0.5, 0.5, 0.0669]], "relaxed_in": "r²SCAN", "starting_structure": "a guess, made by putting other elements into another crystal's structure, with its cell estimated from like compounds, by learned potentials and a fit to DFT's volumes"}, "ground_state": {"method": "r²SCAN", "program": "our DFT code", "energy_above_hull_meV_per_atom": 0, "magnetic_order": "ferromagnetic"}, "notes_on_the_results": {"notes": ["In 10²¹ V/m², Vzz comes out as +3.9 (asymmetry 0.73) at Am1, −2.83 (asymmetry 0.61) at Am2, −5.75 (asymmetry 0.09) at Am3 and +6.53 (asymmetry 0.64) at Am4. That isn't given as a value, since the f shell may be partly filled, and this calculation can't be relied on for which of its orbitals are filled.", "By Löwdin's projections in our DFT code, Au's d orbitals hold 9.57 electrons, and dxy + dx²−y² − (dxz + dyz)/2 − dz² is −0.01, with z along the axis of Vzz. These counts move charge from anions to cations, so they compare only between sites with like neighbours, and to about 0.03 electron. A positive imbalance makes Vzz more positive, but uneven p orbitals, which aren't counted, often outweigh it.", "The gradient at Pd1, Pd2 and Pd3 is what is left of large parts that cancel. In our repeats of gradients over 0.3 × 10²¹ V/m² that passed our other checks, our DFT code's and VASP's sizes differed by over a quarter at 3 of 36 sites of Pd.", "The gradient at Au is less sure than the known error says. Those of linear gold(I) were 11 to 38% too small, and those of square-planar gold(III) up to 1.9 mm/s off, most of all where the measured one is near zero.", "At Pd1, Pd2 and Pd3, a coarser mesh of k-points may change the gradient by up to a quarter, or by 0.04 × 10²¹ V/m² where it is small.", "The remaining notes are on the crystal's structure and ground state.", "Spin–orbit coupling takes the ground state's density of states at the Fermi level from 0.61 to 1.22 per eV per atom. So large a change may come from a sharp peak, and is then unreliable."]}, "run_times": {"this_property": ["Our DFT code, r²SCAN single point with electric field gradients (8 atoms, 2,100 k-points, spin-polarised): 3.1 min on 16 vCPUs (Intel Xeon).", "Our DFT code, r²SCAN single point with electric field gradients on a coarser k-mesh as a check (8 atoms, 880 k-points, spin-polarised): 2.1 min on 16 vCPUs (Intel Xeon).", "Our DFT code, r²SCAN single point (8 atoms, 432 k-points, spin-polarised): 2.9 min on 16 vCPUs (Intel Xeon).", "Together these used 2.2 vCPU-hours."]}}